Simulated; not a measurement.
{"formula": "B2O3", "space_group": "R-3c", "property": "refractive index and optical absorption", "method": {"name": "r²SCAN+rVV10 by independent particles, moved to HSE06's gap, without excitons, local fields, phonons or spin–orbit coupling", "program": "dft", "known_error": "In our tests on 54 crystals with direct gaps over 1.2 eV, it missed the refractive index measured below the gap by 3% on average, while Abbe numbers were about a quarter too high, and absorption near the edge was often only half the measured."}, "notes": ["Local fields would lower the index and the absorption most for light polarised perpendicular to its layers. In our tests on four layered semiconductors, that index less the one within the layers was 0.2 to 0.6 too high, so a large birefringence may be half the real one, and a small one many times too small or of the wrong sign.", "The onsets share the error of HSE06's gap. In our tests on 19 crystals other than halides to which it gave over 6 eV, HSE06 missed the measured gap, mostly an edge of absorption, by 0.65 eV on average, and was usually too narrow.", "The remaining notes are on the crystal's structure and ground state.", "The gap in r²SCAN+rVV10 is typically 20 to 30% too narrow, by our tests."], "structure": {"cell": {"a": 4.35, "c": 17.667}, "sites": [["B", "12c", 0, 0, 0.0848], ["O", "18e", 0.3762, 0, 0.25]], "relaxed_in": "r²SCAN+rVV10", "starting_structure": "a calculated one from the Open Quantum Materials Database"}, "values": {"refractive_index_at_long_wavelengths": 1.61, "electronic_permittivity": 2.59, "refractive_index_at_589_nm": 1.62, "refractive_index_at_589_nm_by_polarisation": {"across c": 1.68, "along c": 1.5}, "birefringence_at_long_wavelengths": 0.175, "birefringence_at_589_nm": 0.183, "abbe_number": 68, "onset_of_direct_absorption_at_1_per_μm_eV": 6.89, "onset_above_band_gap_eV": 0.25, "onset_of_direct_absorption_at_10_per_μm_eV": 7.39, "direct_absorption_at_589_nm_per_μm": 0, "efficiency_of_an_ideal_solar_cell_0.5_μm_thick_by_direct_absorption_percent": 0.0}, "measured": ["Measured on B2O3 (amorphous): refractive index 1.48.", "Measured on B2O3 (phase not stated): refractive index 1.648 (at 589 nm, in the basal plane).", "Measured on B2O3 (phase not stated): refractive index 1.615 (at 589 nm, along c).", "Measured on B2O3 (amorphous): refractive index 1.485 (at 589 nm).", "Measured on B2O3 (B2O3-I (trigonal), P3121): refractive index 1.632 (single crystal, at 589 nm, along c, immersion).", "Measured on B2O3 (amorphous): refractive index 1.459 (glass).", "Measured on B2O3 (hexagonal, P3121): size of the birefringence 0.033."], "ground_state": {"method": "r²SCAN+rVV10", "program": "dft", "energy_above_hull_meV_per_atom": 49, "magnetic_order": "none"}, "notes_on_the_results": {"notes": ["Every transition is moved up by 1.05 eV, which makes the least direct gap 6.85 eV, as in HSE06. The band gap in HSE06 is 6.64 eV, and without phonons nothing is absorbed between the two.", "The transition across r²SCAN+rVV10's least direct gap, at Γ, is allowed: its Kane energy 2|p|²/m is 2.08 eV, as a mean over polarisations (3.1 across c and 0.00 along c). That is summed over the 4 transitions within about 0.03 eV of the lowest.", "Some polarisation reaches 1 per μm at 6.87 eV, and at 7.68 eV all of them do, a spread of 0.81 eV. By axis, it is first reached at 6.87 eV across c and 7.68 eV along c.", "Up to 14 eV, the mean ε₂, smoothed by 0.1 eV, has peaks of 3.0 at 9.7 eV, 1.9 at 12.8 eV and 2.1 at 13.6 eV.", "The remaining notes are on the crystal's structure and ground state.", "The crystal lies 49 meV per atom above another structure of this formula, a measured one (COD 2105403) in space group Cmc2_1, whose strongest bonds, judged by their lengths, form a three-dimensional network."]}, "run_times": {"this_property": ["HSE06 single point with band energies (10 atoms, 108 k-points, bands at 3 k-points): 7 s on 16 vCPUs (AMD EPYC).", "r²SCAN+rVV10 single point with independent-particle optics (10 atoms, 196 k-points, 50 bands, k·p interpolation between the k-points): 18 s on 4 vCPUs (Intel Xeon).", "r²SCAN+rVV10 single point with independent-particle optics (10 atoms, 196 k-points, 1 k-point for the optics, 19 empty bands): 9 s on 4 vCPUs (Intel Xeon).", "Together these used 3.7 vCPU-minutes."]}}